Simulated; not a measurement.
{"series": "Adatoms on Cu(111) with Si in a quarter of its top layer", "what_changes": "the adatom", "about": "These values are gathered from the members' own records, and the series may have further members that aren't given here. A pair of members is compared in the methods that have both. The methods disagree on it if two put it in opposite orders, each by more than any stated margin, and it's otherwise too close to tell if one is within that margin. Signs are counted likewise. A percentage is null where the mean size is within the margin. Agreement between methods doesn't show that they're right.", "quantities": [{"quantity": "barrier for hopping, in the easiest direction, in eV", "methods_and_checks": ["Plane-wave PAW in the DFT code. Sites and paths were searched on a learned potential that was corrected to each member's first method, and were converged in every semilocal one, while any hybrid's values are single points. A barrier for hopping is the highest saddle on the lowest route that was found from the adatom's lowest site to a copy of it, less that site's energy. On flat faces, mostly of metals, r²SCAN+rVV10's barriers have a median error of 26% against 87 measurements, which misses our mark of 20%. No strained, capped, alloyed or partly covered metal was among them."], "members": [{"member": "Co", "r²SCAN+rVV10": 0.29, "PBEsol": 0.668, "RPBE": 0.54}, {"member": "Cu", "r²SCAN+rVV10": 0.224, "PBEsol": 0.227, "RPBE": 0.244}, {"member": "Mo", "note": "Its own record lists a doubt.", "r²SCAN+rVV10": 0.326, "PBEsol": 0.653, "RPBE": 0.569}, {"member": "Ru", "note": "Its own record lists a doubt.", "r²SCAN+rVV10": 0.961, "PBEsol": 1.436, "RPBE": 1.347}, {"member": "W", "note": "Its own record lists a doubt.", "r²SCAN+rVV10": 0.681, "PBEsol": 1.137, "RPBE": 1.074}], "agreement": {"margin": 0.02, "all methods": {"on_each_member's_sign": {"agree": 5, "disagree": 0}, "on_each_pair's_order": {"agree": 9, "disagree": 0, "too_close_to_tell": 1}}, "PBEsol against r²SCAN+rVV10": {"on_each_member's_sign": {"agree": 5, "disagree": 0}, "on_each_pair's_order": {"agree": 9, "disagree": 0, "too_close_to_tell": 1}, "mean_difference": 0.328, "mean_absolute_difference_as_percent_of_the_mean_size": 66.0, "mean_absolute_difference_in_changes_between_members_as_percent_of_their_mean_size": 57.5}, "RPBE against r²SCAN+rVV10": {"on_each_member's_sign": {"agree": 5, "disagree": 0}, "on_each_pair's_order": {"agree": 10, "disagree": 0}, "mean_difference": 0.258, "mean_absolute_difference_as_percent_of_the_mean_size": 52.1, "mean_absolute_difference_in_changes_between_members_as_percent_of_their_mean_size": 47.7}}}, {"quantity": "barrier for exchange with a surface atom, in eV", "methods_and_checks": ["Plane-wave PAW in the DFT code. Sites and paths were searched on a learned potential that was corrected to each member's first method, and were converged in every semilocal one, while any hybrid's values are single points. In an exchange the adatom takes a surface atom's place, and that atom becomes the adatom. On flat faces, mostly of metals, r²SCAN+rVV10's barriers have a median error of 26% against 87 measurements, which misses our mark of 20%. No strained, capped, alloyed or partly covered metal was among them."], "members": [{"member": "Co", "PBEsol": 0.969, "RPBE": 0.733}, {"member": "Ru", "note": "Its own record lists a doubt.", "r²SCAN+rVV10": 0.944, "PBEsol": 1.068, "RPBE": 0.812}, {"member": "W", "note": "Its own record lists a doubt.", "r²SCAN+rVV10": 0.543, "PBEsol": 0.703, "RPBE": 0.487}], "agreement": {"margin": 0.02, "all methods": {"on_each_member's_sign": {"agree": 3, "disagree": 0}, "on_each_pair's_order": {"agree": 3, "disagree": 0}}, "RPBE against PBEsol": {"on_each_member's_sign": {"agree": 3, "disagree": 0}, "on_each_pair's_order": {"agree": 3, "disagree": 0}, "mean_difference": -0.236, "mean_absolute_difference_as_percent_of_the_mean_size": 25.8, "mean_absolute_difference_in_changes_between_members_as_percent_of_their_mean_size": 11.0}, "r²SCAN+rVV10 against PBEsol": {"on_each_member's_sign": {"agree": 2, "disagree": 0}, "on_each_pair's_order": {"agree": 1, "disagree": 0}, "mean_difference": -0.142, "mean_absolute_difference_as_percent_of_the_mean_size": 16.0, "mean_absolute_difference_in_changes_between_members_as_percent_of_their_mean_size": 9.9}}}, {"quantity": "adsorption energy, in eV", "methods_and_checks": ["Plane-wave PAW in the DFT code. Sites and paths were searched on a learned potential that was corrected to each member's first method, and were converged in every semilocal one, while any hybrid's values are single points. An adsorption energy is from the clean slab and the free atom, and is negative where the atom binds. Against 26 measured adsorption energies of metal atoms, nearly all on metals, r²SCAN+rVV10's median error is 26% (0.53 eV; always guessing the measured median gives 15%), and it binds too strongly in 21. That misses our mark of 10%."], "members": [{"member": "Co", "r²SCAN+rVV10": -3.148, "PBEsol": -3.754, "RPBE": -2.697}, {"member": "Cu", "r²SCAN+rVV10": -3.078, "PBEsol": -3.067, "RPBE": -2.31}, {"member": "Mo", "note": "Its own record lists a doubt.", "r²SCAN+rVV10": -2.521, "PBEsol": -3.196, "RPBE": -2.294}, {"member": "Ru", "note": "Its own record lists a doubt.", "r²SCAN+rVV10": -4.057, "PBEsol": -5.037, "RPBE": -3.832}, {"member": "W", "note": "Its own record lists a doubt.", "r²SCAN+rVV10": -3.383, "PBEsol": -4.314, "RPBE": -3.315}], "agreement": {"margin": 0.02, "all methods": {"on_each_member's_sign": {"agree": 5, "disagree": 0}, "on_each_pair's_order": {"agree": 9, "disagree": 1}}, "PBEsol against r²SCAN+rVV10": {"on_each_member's_sign": {"agree": 5, "disagree": 0}, "on_each_pair's_order": {"agree": 9, "disagree": 1}, "mean_difference": -0.636, "mean_absolute_difference_as_percent_of_the_mean_size": 19.8, "mean_absolute_difference_in_changes_between_members_as_percent_of_their_mean_size": 68.3}, "RPBE against r²SCAN+rVV10": {"on_each_member's_sign": {"agree": 5, "disagree": 0}, "on_each_pair's_order": {"agree": 9, "disagree": 0, "too_close_to_tell": 1}, "mean_difference": 0.348, "mean_absolute_difference_as_percent_of_the_mean_size": 10.7, "mean_absolute_difference_in_changes_between_members_as_percent_of_their_mean_size": 48.1}}}]}